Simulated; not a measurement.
{"formula": "Y2TiNbGe2", "space_group": "P-4m2", "property": "Bader charges", "method": {"name": "r²SCAN, with Bader's analysis of the density", "program": "our DFT code", "known_error": "In our tests on over 100 crystals, our DFT code's and VASP's mean charges of an element differed by 0.01 e in the median, and by about 0.3 e at most, in perchlorates, where our DFT code's match a calculation with all the electrons."}, "notes": ["A Bader charge is not an oxidation state: in a salt it's usually smaller, and in an alloy it also counts how the atoms share the space.", "Our own script averages the atoms' charges, and gives any maximum of the density on a bond between two like atoms of a non-metal or metalloid to those atoms.", "Electrons between the atoms, as in an electride, count as an atom's unless the density has a maximum there.", "The remaining notes are on the crystal's structure and ground state.", "r²SCAN can give a metal moments that are too large, or that the real one lacks, and can choose the wrong order."], "structure": {"cell": {"a": 4.023, "c": 7.807}, "sites": [["Y", "2g", 0, 0.5, 0.3474], ["Ti", "1a", 0, 0, 0], ["Nb", "1b", 0.5, 0.5, 0], ["Ge", "2g", 0, 0.5, 0.7574]], "relaxed_in": "r²SCAN", "starting_structure": "a calculated one from the Open Quantum Materials Database"}, "values": {"mean_charges_e": {"Y": 1.54, "Ti": 0.99, "Nb": 0.05, "Ge": -2.06}, "mean_basin_volumes_Å3": {"Y": 17.2, "Ti": 12.7, "Nb": 20.5, "Ge": 29.4}}, "ground_state": {"method": "r²SCAN", "program": "our DFT code", "energy_above_hull_meV_per_atom": 12, "magnetic_order": "antiferromagnetic"}, "run_times": {"this_property": ["Our DFT code, r²SCAN single point with Bader charges (12 atoms, 392 k-points, spin-polarised): 42 s on 16 vCPUs (AMD EPYC)."]}}